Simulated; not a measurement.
{"formula": "Mg2Ta2O7", "space_group": "P-1", "property": "relaxed structure and formation energy", "method": {"name": "r²SCAN", "program": "dft", "known_error": "On oxides and halides in our tests, it missed measured formation enthalpies by 0.07 eV per atom and volumes by 1% on average. Its competing phases and elements may have used any of our builds. Put on one zero, their energies agreed within 0.13 meV per atom in nine of ten, but about one magnetic run in fifty ended in another state."}, "notes": ["The values with spin–orbit coupling rest on a further run, with no atom moved. All the others leave it out.", "The hull is built from a list of measured and predicted phases of these elements, in the same method. Most of those were relaxed by a learned potential and then loosely by DFT, which in a few left the potential's cell as it was.", "In our tests the cohesive energies of 22 transition metals missed by 0.4 eV per atom on average, and a compound carries its elements' errors in proportion.", "A label such as O1 counts that element's sites, in the structure's order.", "The formation energy is relative to hcp Mg, bcc Ta and O₂ molecules.", "In a wide-gap oxide of Ti, V, Nb, Ta, Mo or W, the gap in r²SCAN is typically 0 to 15% below the measured edge of absorption, by our tests."], "structure": {"cell": {"a": 5.26, "b": 5.095, "c": 5.429, "alpha": 102.3, "beta": 101.92, "gamma": 92.88}, "sites": [["Mg", "2i", 0.034, 0.3414, 0.252], ["Ta", "2i", 0.4194, 0.2073, 0.8087], ["O", "1f", 0.5, 0, 0.5], ["O", "2i", 0.1254, 0.3201, 0.6163], ["O", "2i", 0.2594, 0.9268, 0.9398], ["O", "2i", 0.3279, 0.4743, 0.1276]], "relaxed_in": "r²SCAN", "before_relaxation": {"source": "a guess, made by putting other elements into another crystal's structure, and relaxing or resizing it with learned potentials", "space_group": "P-1", "cell": {"a": 5.252, "b": 5.305, "c": 10.375, "alpha": 102.07, "beta": 96.54, "gamma": 99.9}, "sites": [["Mg", "2i", 0.0105, 0.2882, 0.0867], ["Mg", "2i", 0.0176, 0.2857, 0.571], ["Ta", "2i", 0.3719, 0.3244, 0.8571], ["Ta", "2i", 0.4367, 0.2391, 0.3609], ["O", "2i", 0.137, 0.473, 0.7581], ["O", "2i", 0.1476, 0.0663, 0.4144], ["O", "2i", 0.1547, 0.08, 0.9177], ["O", "2i", 0.2768, 0.5663, 0.5032], ["O", "2i", 0.2925, 0.5969, 0.0167], ["O", "2i", 0.3495, 0.3748, 0.2161], ["O", "2i", 0.4377, 0.0645, 0.7072]]}}, "values": {"formation_energy_eV_per_atom": -3.08, "energy_above_hull_meV_per_atom": 41, "cohesive_energy_eV_per_atom": 6.65, "band_gap_eV": 4.48, "gap_is_direct": false, "least_direct_gap_eV": 4.61, "density_g_per_cm3": 6.27, "volume_Å3_per_atom": 12.58, "magnetic_order": "none", "formation_energy_with_spin_orbit_eV_per_atom": -3.077, "band_gap_with_spin_orbit_eV": 4.47, "least_direct_gap_with_spin_orbit_eV": 4.59, "dimensions_of_bonding": 3, "is_polar": false, "nearest_neighbours_Å": {"Ta–O": 1.87, "Mg–O": 1.96}, "neighbours": {"Mg": "4 O (3 at 1.96 and 1 at 2.01 Å) [MgO₄, with angles of 85 to 128°]", "Ta": "6 O at 1.87 to 2.18 Å [TaO₆ octahedron, uneven bonds, angles 75 to 102°]", "O1": "2 Ta at 1.92 Å (180° apart)", "O2": "1 Ta at 1.87 Å and 2 Mg at 1.96 and 2.01 Å", "O3": "2 Ta at 1.95 and 2.18 Å and 1 Mg at 1.96 Å", "O4": "1 Mg at 1.96 Å and 2 Ta at 1.97 and 2.12 Å"}, "shortest_distances_of_other_pairs_Å": {"Mg–Mg": 2.93, "Ta–Ta": 3.21, "Mg–Ta": 3.41}, "lowest_mixture_of_other_formulas": [{"formula": "MgTa2O6", "space_group": "Pbcn", "share_of_atoms": 0.545, "formation_energy_eV_per_atom": -3.141, "structure_is_by_analogy": true}, {"formula": "Mg4Ta2O9", "space_group": "P-3c1", "share_of_atoms": 0.455, "formation_energy_eV_per_atom": -3.098, "structure_is_from": "the Materials Project"}], "energy_above_that_mixture_meV_per_atom": 41}, "notes_on_the_results": {"notes": ["DFT reaches this structure both by itself and after a learned potential has taken the relaxation's first steps. No distortion of lower symmetry was looked for, except any that an order of spins or orbitals brings, so the crystal may be unstable against one.", "The crystal's relaxation began in space group P-1 with 22 atoms in the primitive cell, and ended within 0.03 Å of a smaller cell in that group.", "Through its 4 O, Mg shares an edge with 1 Mg, and corners with 6 Ta. Through its 6 O, Ta shares edges with 2 Ta, and corners with 6 Mg and 1 Ta (Ta–O–Ta 180°).", "The MgTa₂O₆ in the mixture lies 6 meV per atom below a measured form, which is in space group P4_2/mnm (COD 2002433).", "No moments survive from a start with parallel spins.", "The band gap is indirect, from a point near k = (0.03, 0.29, 0.17) to the zone-boundary point k = (0, 0.5, −0.5). The least direct gap lies at the zone-boundary point k = (0, 0.5, −0.5). Here k is in the reciprocal axes of the conventional cell."]}, "run_times": {"relaxation_and_ground_state": ["The learned potential PET-MAD, first guess at the structure, which DFT may not use (22 atoms): 16 s on 4 vCPUs (AMD EPYC).", "r²SCAN single point, 3 runs: from 8 s (11 atoms, 280 k-points) to 9 s (22 atoms, 36 k-points, spin-polarised) on 16 vCPUs (AMD EPYC), summing to 26 s.", "r²SCAN single point, 2 runs (11 atoms): 5 s (48 k-points) and 13 s (75 k-points, spin-polarised) on 4 vCPUs (AMD EPYC).", "r²SCAN relaxation, 4 runs: from 9 s (11 atoms, 75 k-points, 2 steps) to 20 s (22 atoms, 144 k-points, 2 steps) on 16 vCPUs (AMD EPYC), summing to 56 s.", "r²SCAN single point with band energies (11 atoms, 75 k-points, bands at 197 k-points): 8 s on 16 vCPUs (AMD EPYC).", "r²SCAN single point with band energies (11 atoms, 75 k-points, bands at 22 k-points): 10 s on 4 vCPUs (AMD EPYC).", "r²SCAN+SOC single point with band energies (11 atoms, 48 k-points, bands at 13 k-points): 7 s on 16 vCPUs (AMD EPYC).", "Together these used 29 vCPU-minutes."]}}